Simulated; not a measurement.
{"formula": "Sr2Co2O5", "space_group": "Ima2", "property": "relaxed structure and ground state", "method": {"name": "vdW-DF2", "program": "VASP 6.6.1", "in_general": "The crystal is relaxed with density functional theory in VASP, a plane-wave PAW code, using vdW-DF2, a nonlocal van der Waals functional, with spin. DFT starts from a learned potential's guess (PET-MAD or PET-OMat) where that lies near the starting structure, and from the starting structure too where the guess goes far. A few collinear magnetic orders are tried wherever a moment survives, and the relaxation keeps the starting symmetry unless such an order lowers it. All this is at 0 K, for perfectly ordered crystals, without zero-point energy, spin–orbit coupling or a Hubbard U. VASP gives the energies, forces and stresses, and our own optimiser moves the atoms and the cell, with the stress corrected for the finite cutoff.", "caveats": ["This functional's exchange is a GGA's, which makes a magnetic insulator's gap far too narrow, or closes it. In our test rev-vdW-DF2 gave NiCl₂ 1.0 eV, where HSE06 gave 4.2.", "The ground state's runs didn't search the filling of the open d or f shell, so a state of lower energy, perhaps with a gap, may have been missed."]}, "notes": ["This functional's exchange is a GGA's, which makes a magnetic insulator's gap far too narrow, or closes it. In our test rev-vdW-DF2 gave NiCl₂ 1.0 eV, where HSE06 gave 4.2."], "values": {"volume_Å3_per_atom": 14.03, "density_g_per_cm3": 4.91, "formation_energy_eV_per_atom": -2.161, "band_gap_eV": 0.0, "magnetic_order": "ferrimagnetic", "net_spin_moment_μB_per_formula_unit": 1.05, "largest_atomic_spin_moment_μB": 2.44}, "structure": {"cell": {"a": 16.639, "b": 5.556, "c": 5.465}, "sites": [["Sr", "8c", 0.1112, 0.0094, 0], ["Co", "4a", 0, 0, 0.4971], ["Co", "4b", 0.25, 0.5615, 0.0368], ["O", "4b", 0.25, 0.612, 0.3954], ["O", "8c", 0.0041, 0.7488, 0.2486], ["O", "8c", 0.1446, 0.0302, 0.4864]], "relaxed_in": "vdW-DF2", "starting_structure": "a measured one from the Crystallography Open Database", "before_relaxation": {"space_group": "Ima2", "cell": {"a": 15.778, "b": 5.574, "c": 5.47}, "sites": [["Sr", "8c", 0.1116, 0.0102, 0], ["Co", "4a", 0, 0, 0.496], ["Co", "4b", 0.25, 0.563, 0.02], ["O", "4b", 0.25, 0.6284, 0.372], ["O", "8c", 0.0055, 0.7456, 0.249], ["O", "8c", 0.1425, 0.0376, 0.504]]}}, "measured": ["Measured at an unlisted temperature: a = 15.778 Å, b = 5.574 Å and c = 5.470 Å (Solid State Sciences 10, 1924, 2008; COD 1528661). The relaxed volume is 5.0% larger. In the measured cell, the relaxed fractional coordinates put every atom within 0.16 Å of its measured place."], "notes_on_the_results": {"notes": ["Relaxed Sr₂Co₂O₅: space group Ima2, 18 atoms in the primitive cell, 14.03 Å³ per atom, 4.91 g/cm³", "Neighbours: Sr has 9 O at 2.47 to 3.05 Å. Co1 has 6 O (4 at 1.95 and 2 at 2.41 Å) [CoO₆ octahedron, uneven bonds]. Co2 has 4 O (2 at 1.85, 1 at 1.97 and 1 at 1.98 Å) [CoO₄, with angles of 101, 105 and 143°]. O1 has 2 Co at 1.97 and 1.98 Å (121° apart) and 2 Sr at 2.47 Å. O2 has 2 Co at 1.95 Å (176° apart) and 4 Sr (2 at 2.67 and 2 at 2.71 Å). O3 has 2 Co at 1.85 and 2.41 Å and 4 Sr at 2.62 to 3.05 Å. The shortest Sr–Co distance is 3.29 Å, Co–Co 3.44 Å and Sr–Sr 3.70 Å.", "Formation energy: −2.161 eV per atom, from fcc Sr (space group Fm-3m), ferromagnetic hcp Co (space group P6_3/mmc) and O₂ molecules.", "Magnetism: ferrimagnetic, with a net moment of 1.05 μB per formula unit (μ₀M = 0.097 T). Spins are parallel out to 3.90 Å, and opposed in all of the Co1–Co2 pairs at 4.18 Å and in none of the Co2–Co2 pairs at 4.41 Å. The pairs that O bridges at over 140° are Co–O–Co at 3.90 Å (176°), all parallel; and Co–O–Co at 4.18 Å (158°), all opposed. The moments within atomic spheres, whose radii are about 0.4 of each atom's shortest bond and so grow with it, are Co1 −2.06, Co2 2.44, O1 0.34, O2 −0.16, O3 0.21 μB.", "This is the lowest state found from 11 collinear starts. On the structure relaxed from parallel spins, rougher runs with fewer k-points give the states these energies in meV per Co, by the share of pairs that are opposed: this order (none of Co2–Co2 at 3.47 Å, none of Co1–Co1 at 3.91 Å and all of Co1–Co2 at 4.17 Å), −95; all of Co2–Co2 at 3.47 Å, none of Co1–Co1 at 3.91 Å and half of Co1–Co2 at 4.17 Å, −73; half of Co2–Co2 at 3.47 Å, half of Co1–Co1 at 3.91 Å and all of Co1–Co2 at 4.17 Å, −56; all of Co2–Co2 at 3.47 Å, all of Co1–Co1 at 3.91 Å and all of Co1–Co2 at 4.17 Å, −12.1; parallel, 0. With each relaxed and with the full k-points, this state lies 93 meV per Co below parallel spins. The list leaves out further states, from −51 up.", "Band gap (vdW-DF2): none, so it is a metal. The density of states at the Fermi level, averaged over about 0.1 eV, is 0.46 per eV per atom. Its spin polarisation is 75%, in favour of the majority spin."]}, "run_times": {"this_calculation": ["VASP, vdW-DF2 single point, 15 runs: from 1.7 min (18 atoms, 64 k-points, light settings) to 25 min (36 atoms, 32 k-points, spin-polarised, light settings) on 32 vCPUs, summing to 2.3 h.", "The learned potential PET-OMat, finite-difference Hessian to precondition DFT's relaxation, 3 runs (18 atoms): 10 s each on 4 vCPUs, summing to 30 s.", "VASP, vdW-DF2 relaxation, 3 runs (18 atoms, spin-polarised): from 22 min (120 k-points, 4 steps) to 40 min (72 k-points, 5 steps) on 32 vCPUs, summing to 89 min.", "VASP, vdW-DF2 single point with band energies (18 atoms, 200 k-points, bands at 91 k-points, spin-polarised): 16 min on 32 vCPUs (AMD EPYC).", "Together these used 130 vCPU-hours."]}}